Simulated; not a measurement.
{"formula": "LaInO", "space_group": "P4/nmm", "property": "relaxed structure and formation energy", "method": {"name": "r²SCAN", "program": "dft", "known_error": "On oxides and halides in our tests, it missed measured formation enthalpies by 0.07 eV per atom and volumes by 1% on average. Its competing phases and elements may have used any of our builds. Put on one zero, their energies agreed within 0.13 meV per atom in nine of ten, but about one magnetic run in fifty ended in another state."}, "notes": ["A learned potential took the relaxation's first steps, and DFT finished it. No distortion of lower symmetry was looked for, except any that an order of spins or orbitals brings, so the crystal may be unstable against one.", "The hull is built from a list of measured and predicted phases of these elements, in the same method. Most of those were relaxed by a learned potential and then loosely by DFT, which in a few left the potential's cell as it was.", "The states at the Fermi level are averaged over about 0.1 eV.", "The formation energy is relative to double hcp La, tetragonal In and O₂ molecules.", "Our list of phases has no other structure of this formula, so none was compared."], "values": {"formation_energy_eV_per_atom": -2.282, "energy_above_hull_meV_per_atom": 29, "cohesive_energy_eV_per_atom": 5.34, "band_gap_eV": 0.0, "states_at_fermi_level_per_eV_per_atom": 0.48, "unenhanced_sommerfeld_coefficient_mJ_per_K2_per_mol_of_atoms": 1.13, "density_g_per_cm3": 6.25, "volume_Å3_per_atom": 23.9, "magnetic_order": "none", "dimensions_of_bonding": 3, "is_polar": false, "nearest_neighbours_Å": {"La–O": 2.37, "In–In": 3.17}, "neighbours": {"La": "4 O at 2.37 Å, 5 In (1 at 3.74 and 4 at 3.78 Å) and 4 La at 3.76 Å", "In": "4 In at 3.17 Å and 5 La (1 at 3.74 and 4 at 3.78 Å)", "O": "4 La at 2.37 Å [OLa₄ tetrahedron, angles 105 to 119°]"}, "lowest_mixture_of_other_formulas": [{"formula": "La2O3", "space_group": "P-3m1", "share_of_atoms": 0.556, "formation_energy_eV_per_atom": -3.683, "structure_is_from": "the Materials Project"}, {"formula": "LaIn3", "space_group": "P6_3/mmc", "share_of_atoms": 0.444, "formation_energy_eV_per_atom": -0.598, "structure_is_by_analogy": true}], "energy_above_that_mixture_meV_per_atom": 29}, "structure": {"origin_choice": 2, "cell": {"a": 4.089, "c": 8.576}, "sites": [["La", "2c", 0.25, 0.25, 0.1398], ["In", "2c", 0.25, 0.25, 0.5757], ["O", "2a", 0.75, 0.25, 0]], "relaxed_in": "r²SCAN", "before_relaxation": {"source": "a calculated one from the Alexandria database", "space_group": "P4/nmm", "origin_choice": 2, "cell": {"a": 4.116, "c": 8.586}, "sites": [["La", "2c", 0.25, 0.25, 0.1385], ["In", "2c", 0.25, 0.25, 0.5776], ["O", "2a", 0.75, 0.25, 0]]}}, "notes_on_the_results": {"notes": ["Through its 4 O, La shares edges with 4 La, and corners with 4 La (La–O–La 119°). That count leaves out In.", "The relaxed crystal is itself among the listed phases, one from Alexandria.", "No lower state came from starting with parallel or opposed spins."]}, "run_times": {"relaxation_and_ground_state": ["The learned potential PET-MAD, first guess at the structure, which DFT may not use (6 atoms): 12 s on 4 vCPUs (AMD EPYC).", "r²SCAN single point, 11 runs: from 5 s (6 atoms, 256 k-points, light settings) to 22 s (12 atoms, 108 k-points, spin-polarised, light settings) on 4 vCPUs (AMD EPYC), summing to 2.2 min.", "r²SCAN single point (12 atoms, 108 k-points, spin-polarised, light settings): 9 s on 16 vCPUs (AMD EPYC).", "r²SCAN relaxation (6 atoms, 294 k-points, 6 steps): 12 s on 4 vCPUs (AMD EPYC).", "r²SCAN relaxation (6 atoms, 576 k-points, 5 steps): 6 s on 16 vCPUs (AMD EPYC).", "r²SCAN single point with band energies (6 atoms, 294 k-points, bands at 160 k-points): 15 s on 4 vCPUs (AMD EPYC).", "Together these used 15 vCPU-minutes."]}}